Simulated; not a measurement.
{"formula": "YAgSn", "space_group": "P6_3mc", "property": "band gap", "method": {"name": "HSE06, without phonons or spin–orbit coupling, but for the values that name the coupling", "program": "dft", "known_error": "In our tests HSE06 closed several narrow gaps, of up to 0.3 eV, and an optical one of 0.75 eV. A zero can also be false where the real crystal has a lower symmetry."}, "caution": "The crystal's structure or ground state is in some doubt; see the notes after the results.", "values": {"band_gap_eV": 0.0, "band_gap_with_spin_orbit_eV": 0.0}, "structure": {"cell": {"a": 4.705, "c": 7.446}, "sites": [["Y", "2a", 0, 0, 0], ["Ag", "2b", "1/3", "2/3", 0.186], ["Sn", "2b", "1/3", "2/3", 0.7809]], "relaxed_in": "r²SCAN", "starting_structure": "a calculated one from the Materials Project"}, "ground_state": {"method": "r²SCAN", "program": "dft", "energy_above_hull_meV_per_atom": 0, "band_gap_eV": 0.0, "band_gap_with_spin_orbit_eV": 0.0, "magnetic_order": "none"}, "notes_on_the_results": {"notes": ["When HSE06 is made self-consistent with spin–orbit coupling, there is still no gap.", "The remaining notes are on the crystal's structure and ground state.", "Learned potentials relaxed some other structures of this formula and put them higher, and DFT didn't calculate them, so one may still be lower."]}, "run_times": {"this_property": ["HSE06 single point with band energies (6 atoms, 144 k-points, bands at 1 k-point): 43 s on 16 vCPUs (Intel Xeon).", "r²SCAN+SOC single point with band energies (6 atoms, 245 k-points, with a search for the band edges): 59 s on 16 vCPUs (AMD EPYC).", "HSE06+SOC single point with band energies (6 atoms, 144 k-points, bands at 2 k-points): 5.2 min on 16 vCPUs (AMD EPYC).", "Together these used 1.8 vCPU-hours."]}}